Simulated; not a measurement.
{"formula": "CsCd2VCl8", "space_group": "P-1", "property": "effective masses", "method": {"name": "r²SCAN+U+rVV10 without spin–orbit coupling or phonons, as the bare bands' conductivity masses, averaged over each edge's carriers at 300 K", "program": "The DFT code and BoltzTraP2 26.3.1"}, "notes": ["A carrier's mass is the harmonic mean over directions.", "The distance to the next band is the least at one k-point, among the states within 0.1 eV of the edge.", "The moments are held in their order, which a real crystal may have lost at 300 K. Another order, even of nearly the same energy, can halve or double a heavy mass.", "Values are capped at 50 mₑ. A heavier mass is only rough, and the interpolation's noise can make it far too light.", "These masses can depend strongly on the U, and with the same U two codes differed by a quarter in one of our tests. Real carriers in such a crystal may hop as small polarons, which are left out.", "The remaining notes are on the crystal's structure and ground state.", "In our tests on five chlorides and bromides, the gap in r²SCAN with a U was up to 1.5 eV too narrow.", "r²SCAN+U+rVV10 can choose the wrong magnetic order, or give one to a crystal that really has none.", "With a U, an order of the d orbitals can distort a crystal far more than it really does."], "caution": "Some of these results are doubtful; see the notes after them.", "structure": {"cell": {"a": 6.062, "b": 6.655, "c": 9.339, "alpha": 85.91, "beta": 77.14, "gamma": 62.97}, "sites": [["Cs", "1a", 0, 0, 0], ["Cd", "2i", 0.2906, 0.4451, 0.328], ["V", "1b", 0, 0, 0.5], ["Cl", "2i", 0.1903, 0.2307, 0.5538], ["Cl", "2i", 0.2335, 0.7096, 0.6484], ["Cl", "2i", 0.3087, 0.3369, 0.085], ["Cl", "2i", 0.3207, 0.8281, 0.2914]], "relaxed_in": "r²SCAN+U+rVV10 (U = 1 eV on V)", "starting_structure": "a calculated one from the Alexandria database"}, "values": {"electron_mass_mₑ": 6.5, "electron_masses_by_direction_mₑ": {"along [1−10]": 2.4, "at 8° from c": 27, "at 13° from [110]": "over 50"}, "electron_density_of_states_mass_mₑ": 6.2, "effective_density_of_conduction_states_at_300_K_per_cm3": 3.9e+20, "distance_to_the_next_conduction_band_of_its_spin_eV": 1.19, "hole_mass_mₑ": 18, "hole_masses_by_direction_mₑ": {"at 11° from [11−1]": 9.5, "at 21° from the normal to the bc plane": 20, "at 11° from [111]": "over 50"}, "hole_density_of_states_mass_mₑ": 11, "effective_density_of_valence_states_at_300_K_per_cm3": 9.2e+20, "distance_to_the_next_valence_band_of_its_spin_eV": 0.0}, "ground_state": {"method": "r²SCAN+U+rVV10", "program": "dft", "energy_above_hull_meV_per_atom": 73, "magnetic_order": "antiferromagnetic"}, "notes_on_the_results": {"notes": ["Electrons: 2.38 mₑ along [1−10], 27.0 at 8° from c and 430 at 13° from [110], with a harmonic mean of 6.54. Their density-of-states mass, with all bands and valleys, is 6.22 mₑ. At the edge's own wavevector, the next band of its spin lies 1.21 eV higher. Among the states within 0.1 eV of the edge, that vertical distance falls to about 1.19 eV.", "Holes: 9.49 mₑ at 11° from [11−1], 19.5 at 21° from the normal to the bc plane and 98 at 11° from [111], with a harmonic mean of 18.0. Their density-of-states mass, with all bands and valleys, is 11.0 mₑ. At the edge's own wavevector, the next band of its spin lies 0.06 eV lower. Among the states within 0.1 eV of the edge, that vertical distance falls to zero.", "The gap of these bands, 1.58 eV, is well under HSE06's, 2.90, but HSE06 can overstate the gaps of such compounds, so either may be the nearer.", "The magnetic cell is twice as large as the crystal's primitive cell. That folds the bands, so the next band can be the same one, brought from another wavevector.", "The remaining notes are on the crystal's structure and ground state.", "The crystal's relaxation began in space group C2/m with 12 atoms in the primitive cell, and didn't keep that symmetry."], "on_the_method": {"known_error": "We have no test on magnets or on bands as narrow as its electrons' and holes', whose masses depend strongly on the functional and the U, and whose real carriers often hop as small polarons."}}, "run_times": {"this_property": ["r²SCAN+U+rVV10 single point with band energies, 5 runs (24 atoms, 60 k-points, spin-polarised): from 34 s (bands at 1 k-point) to 4.5 min (bands at 320 k-points) on 16 vCPUs (Intel Xeon), summing to 14 min.", "BoltzTraP2, band interpolation and Boltzmann transport (24 atoms, 14 bands, 249 irreducible k-points): 4 s on 4 vCPUs (AMD EPYC).", "Together these used 3.7 vCPU-hours."]}}